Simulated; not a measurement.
{"material": "amorphous Ca₀.₆Si₀.₄O₁.₂N₀.₁₃ on 4H-SiC", "family": "amorphous insulators on GaN and silicon carbide", "design": {"channel": "4H-SiC", "host": "Ca", "guest": "Si", "share": 0.4, "nitrogen": 0.1}, "what": "one periodic stack of amorphous Ca₀.₆Si₀.₄O₁.₂N₀.₁₃ and 4H-SiC(0001), with two interfaces", "formula": "Ca28C120H24N8O66Si139", "method": "Quenched from the melt with the learned potential PET-MAD, and partly relaxed in r²SCAN with the channel's inner planes held. The barriers use this stack's line-up, HSE06 edges for the channel, and dielectric-dependent PBE0 edges for the vibrating glass. The channel is two mirrored halves, whose backs are capped with hydrogen and face each other across a gap.", "check_against_measurements": {"summary": "Barriers for holes were compared with 18 photoemission values from three groups, mostly of simple oxides on GaN. A change of insulator within one group's values was 0.63 eV off, against 1.03 eV for predicting no change, but among the metal oxides alone it was hardly better than predicting no change. Barriers for electrons failed the same check (1.6 eV off, no better than no change), and oxynitrides, the interface's own dipole and the other properties are unchecked.", "properties": {"barrier for holes": {"bar": "missed, with an error in a change of 0.63 eV, where 0.5 was allowed and predicting no change gives 1.03", "least_change_taken_as_resolved": "0.65 eV"}}, "failed": {"barrier for electrons": "an error in a change of 1.63 eV, against a bar of 0.50 and 1.60 for predicting no change"}}, "known_limit": "Against 12 measured cases on GaN and SiC, ten of this method's conduction edges were within about 0.8 eV, as often high as low. MgO's was about 3 eV too low, and that of an oxide of Al and Ti 1.5 eV too high. So a change in the barrier for electrons between insulators was no better than predicting none.", "caveats": ["By our own rule, a cell is partly crystallised if its cations' strongest Bragg peak is over half a perfect crystal's. Glassy ones have 0.15 to 0.4 of it, and some lie between.", "The hybrid's gaps of these glasses can miss those of real films by about 2 eV either way. Silica's is 9.9 eV against a measured 8.9 (Afanas'ev and Stesmans, 2000), and MgO's barriers on GaN are 2.3 eV for holes and 0.1 for electrons, against a measured 1.2 and 2.8 (Supardan and colleagues, 2019)."], "quench_ps": 13.8, "partly_crystallised": false, "strongest_bragg_peak_of_the_cations": 0.227, "barriers_ev": {"electrons": 1.708, "holes": 1.169}, "r2scan_gap_at_one_k_point_ev": 0.084, "largest_force_left_ev_angstrom": 0.257, "structure_from_learned_potential": {"lattice_angstrom": [[9.228, 5.328, 0.0], [-9.228, 5.328, 0.0], [0.0, 0.0, 48.332]], "sites_fractional": [["Si", 0.9966, 0.4987, 0.5655], ["Si", 0.1631, 0.831, 0.5656], ["Si", 0.0024, 0.9961, 0.5697], ["Si", 0.1679, 0.3376, 0.565], ["Si", 0.3317, 0.6684, 0.5654], ["Si", 0.338, 0.1739, 0.5698], ["Si", 0.4919, 0.5044, 0.5704], ["Si", 0.6683, 0.8391, 0.5676], ["Si", 0.5024, 0.0019, 0.567], ["Si", 0.6658, 0.3382, 0.5679], ["Si", 0.8315, 0.6661, 0.5654], ["Si", 0.8311, 0.1677, 0.5651], ["C", 0.1644, 0.6659, 0.5534], ["C", 0.334, 0.0021, 0.556], ["C", 0.1673, 0.167, 0.5558], ["C", 0.3325, 0.5032, 0.5528], ["C", 0.5004, 0.8355, 0.554], ["C", 0.4997, 0.3395, 0.5555], ["C", 0.6635, 0.6687, 0.5558], ["C", 0.8368, 0.0027, 0.5549], ["C", 0.6651, 0.1686, 0.5538], ["C", 0.8321, 0.501, 0.553], ["C", 0.9989, 0.8334, 0.5531], ["C", 0.9977, 0.3322, 0.5533], ["Si", 0.1659, 0.6663, 0.5144], ["Si", 0.3338, 0.0011, 0.5155], ["Si", 0.167, 0.1663, 0.5157], ["Si", 0.334, 0.5004, 0.5144], ["Si", 0.5003, 0.8337, 0.5148], ["Si", 0.4997, 0.3349, 0.5159], ["Si", 0.6653, 0.6665, 0.5156], ["Si", 0.8344, 0.0004, 0.5151], ["Si", 0.666, 0.1669, 0.5147], ["Si", 0.8329, 0.5002, 0.5144], ["Si", 0.9997, 0.8336, 0.5145], ["Si", 0.9992, 0.3327, 0.5142], ["C", 0.1667, 0.5, 0.502], ["C", 0.3333, 0.8333, 0.502], ["C", 0.1667, 1.0, 0.502], ["C", 0.3333, 0.3333, 0.502], ["C", 0.5, 0.6667, 0.502], ["C", 0.5, 0.1667, 0.502], ["C", 0.6667, 0.5, 0.502], ["C", 0.8333, 0.8333, 0.502], ["C", 0.6667, 1.0, 0.502], ["C", 0.8333, 0.3333, 0.502], ["C", 0.0, 0.6667, 0.502], ["C", 0.0, 0.1667, 0.502], ["Si", 0.1667, 0.5, 0.4628], ["Si", 0.3333, 0.8333, 0.4628], ["Si", 0.1667, 1.0, 0.4628], ["Si", 0.3333, 0.3333, 0.4628], ["Si", 0.5, 0.6667, 0.4628], ["Si", 0.5, 0.1667, 0.4628], ["Si", 0.6667, 0.5, 0.4628], ["Si", 0.8333, 0.8333, 0.4628], ["Si", 0.6667, 1.0, 0.4628], ["Si", 0.8333, 0.3333, 0.4628], ["Si", 0.0, 0.6667, 0.4628], ["Si", 0.0, 0.1667, 0.4628], ["C", 0.1667, 0.6667, 0.4498], ["C", 0.3333, 0.0, 0.4498], ["C", 0.1667, 0.1667, 0.4498], ["C", 0.3333, 0.5, 0.4498], ["C", 0.5, 0.8333, 0.4498], ["C", 0.5, 0.3333, 0.4498], ["C", 0.6667, 0.6667, 0.4498], ["C", 0.8333, 0.0, 0.4498], ["C", 0.6667, 0.1667, 0.4498], ["C", 0.8333, 0.5, 0.4498], ["C", 0.0, 0.8333, 0.4498], ["C", 0.0, 0.3333, 0.4498], ["Si", 0.1667, 0.6667, 0.4107], ["Si", 0.3333, 0.0, 0.4107], ["Si", 0.1667, 0.1667, 0.4107], ["Si", 0.3333, 0.5, 0.4107], ["Si", 0.5, 0.8333, 0.4107], ["Si", 0.5, 0.3333, 0.4107], ["Si", 0.6667, 0.6667, 0.4107], ["Si", 0.8333, 0.0, 0.4107], ["Si", 0.6667, 0.1667, 0.4107], ["Si", 0.8333, 0.5, 0.4107], ["Si", 0.0, 0.8333, 0.4107], ["Si", 0.0, 0.3333, 0.4107], ["C", 1.0, 0.5, 0.3978], ["C", 0.1667, 0.8333, 0.3978], ["C", 0.0, 0.0, 0.3978], ["C", 0.1667, 0.3333, 0.3978], ["C", 0.3333, 0.6667, 0.3978], ["C", 0.3333, 0.1667, 0.3978], ["C", 0.5, 0.5, 0.3978], ["C", 0.6667, 0.8333, 0.3978], ["C", 0.5, 1.0, 0.3978], ["C", 0.6667, 0.3333, 0.3978], ["C", 0.8333, 0.6667, 0.3978], ["C", 0.8333, 0.1667, 0.3978], ["Si", 1.0, 0.5, 0.3586], ["Si", 0.1667, 0.8333, 0.3586], ["Si", 0.0, 0.0, 0.3586], ["Si", 0.1667, 0.3333, 0.3586], ["Si", 0.3333, 0.6667, 0.3586], ["Si", 0.3333, 0.1667, 0.3586], ["Si", 0.5, 0.5, 0.3586], ["Si", 0.6667, 0.8333, 0.3586], ["Si", 0.5, 1.0, 0.3586], ["Si", 0.6667, 0.3333, 0.3586], ["Si", 0.8333, 0.6667, 0.3586], ["Si", 0.8333, 0.1667, 0.3586], ["C", 0.1667, 0.6667, 0.3456], ["C", 0.3333, 0.0, 0.3456], ["C", 0.1667, 0.1667, 0.3456], ["C", 0.3333, 0.5, 0.3456], ["C", 0.5, 0.8333, 0.3456], ["C", 0.5, 0.3333, 0.3456], ["C", 0.6667, 0.6667, 0.3456], ["C", 0.8333, 0.0, 0.3456], ["C", 0.6667, 0.1667, 0.3456], ["C", 0.8333, 0.5, 0.3456], ["C", 0.0, 0.8333, 0.3456], ["C", 0.0, 0.3333, 0.3456], ["H", 0.1667, 0.6667, 0.3234], ["H", 0.3333, 0.0, 0.3234], ["H", 0.1667, 0.1667, 0.3234], ["H", 0.3333, 0.5, 0.3234], ["H", 0.5, 0.8333, 0.3234], ["H", 0.5, 0.3333, 0.3234], ["H", 0.6667, 0.6667, 0.3234], ["H", 0.8333, 0.0, 0.3234], ["H", 0.6667, 0.1667, 0.3234], ["H", 0.8333, 0.5, 0.3234], ["H", 0.0, 0.8333, 0.3234], ["H", 0.0, 0.3333, 0.3234], ["Si", 0.9945, 0.4999, 0.9974], ["Si", 0.1663, 0.8373, 0.9994], ["Si", 0.0008, 0.0096, 0.9995], ["Si", 0.1708, 0.3349, 0.0008], ["Si", 0.3318, 0.667, 0.0018], ["Si", 0.3335, 0.1668, 0.9989], ["Si", 0.4978, 0.5016, 0.0013], ["Si", 0.6639, 0.8344, 0.9991], ["Si", 0.4996, 0.9983, 0.9985], ["Si", 0.6653, 0.338, 0.9991], ["Si", 0.833, 0.6718, 0.9987], ["Si", 0.8288, 0.1653, 0.0084], ["C", 0.1621, 0.6659, 0.0118], ["C", 0.3346, 0.0009, 0.0125], ["C", 0.1686, 0.1699, 0.0132], ["C", 0.3312, 0.5006, 0.0145], ["C", 0.4984, 0.8338, 0.0132], ["C", 0.4985, 0.3347, 0.0129], ["C", 0.6653, 0.6686, 0.0128], ["C", 0.8308, 0.9991, 0.014], ["C", 0.6634, 0.1687, 0.013], ["C", 0.8334, 0.503, 0.0122], ["C", 0.0002, 0.8396, 0.0121], ["C", 0.0003, 0.3344, 0.0117], ["Si", 0.1652, 0.6667, 0.0516], ["Si", 0.3334, 0.9999, 0.0516], ["Si", 0.1677, 0.1671, 0.0521], ["Si", 0.3334, 0.4999, 0.0529], ["Si", 0.4995, 0.8333, 0.052], ["Si", 0.4998, 0.3337, 0.0519], ["Si", 0.6664, 0.6668, 0.0518], ["Si", 0.8328, 0.9987, 0.053], ["Si", 0.665, 0.1668, 0.0527], ["Si", 0.8336, 0.5012, 0.0514], ["Si", 0.0003, 0.8347, 0.0515], ["Si", 0.0009, 0.3345, 0.0525], ["C", 0.1667, 0.5, 0.065], ["C", 0.3333, 0.8333, 0.065], ["C", 0.1667, 1.0, 0.065], ["C", 0.3333, 0.3333, 0.065], ["C", 0.5, 0.6667, 0.065], ["C", 0.5, 0.1667, 0.065], ["C", 0.6667, 0.5, 0.065], ["C", 0.8333, 0.8333, 0.065], ["C", 0.6667, 1.0, 0.065], ["C", 0.8333, 0.3333, 0.065], ["C", 0.0, 0.6667, 0.065], ["C", 0.0, 0.1667, 0.065], ["Si", 0.1667, 0.5, 0.1042], ["Si", 0.3333, 0.8333, 0.1042], ["Si", 0.1667, 1.0, 0.1042], ["Si", 0.3333, 0.3333, 0.1042], ["Si", 0.5, 0.6667, 0.1042], ["Si", 0.5, 0.1667, 0.1042], ["Si", 0.6667, 0.5, 0.1042], ["Si", 0.8333, 0.8333, 0.1042], ["Si", 0.6667, 1.0, 0.1042], ["Si", 0.8333, 0.3333, 0.1042], ["Si", 0.0, 0.6667, 0.1042], ["Si", 0.0, 0.1667, 0.1042], ["C", 0.1667, 0.6667, 0.1172], ["C", 0.3333, 0.0, 0.1172], ["C", 0.1667, 0.1667, 0.1172], ["C", 0.3333, 0.5, 0.1172], ["C", 0.5, 0.8333, 0.1172], ["C", 0.5, 0.3333, 0.1172], ["C", 0.6667, 0.6667, 0.1172], ["C", 0.8333, 0.0, 0.1172], ["C", 0.6667, 0.1667, 0.1172], ["C", 0.8333, 0.5, 0.1172], ["C", 0.0, 0.8333, 0.1172], ["C", 0.0, 0.3333, 0.1172], ["Si", 0.1667, 0.6667, 0.1563], ["Si", 0.3333, 0.0, 0.1563], ["Si", 0.1667, 0.1667, 0.1563], ["Si", 0.3333, 0.5, 0.1563], ["Si", 0.5, 0.8333, 0.1563], ["Si", 0.5, 0.3333, 0.1563], ["Si", 0.6667, 0.6667, 0.1563], ["Si", 0.8333, 0.0, 0.1563], ["Si", 0.6667, 0.1667, 0.1563], ["Si", 0.8333, 0.5, 0.1563], ["Si", 0.0, 0.8333, 0.1563], ["Si", 0.0, 0.3333, 0.1563], ["C", 1.0, 0.5, 0.1692], ["C", 0.1667, 0.8333, 0.1692], ["C", 0.0, 0.0, 0.1692], ["C", 0.1667, 0.3333, 0.1692], ["C", 0.3333, 0.6667, 0.1692], ["C", 0.3333, 0.1667, 0.1692], ["C", 0.5, 0.5, 0.1692], ["C", 0.6667, 0.8333, 0.1692], ["C", 0.5, 1.0, 0.1692], ["C", 0.6667, 0.3333, 0.1692], ["C", 0.8333, 0.6667, 0.1692], ["C", 0.8333, 0.1667, 0.1692], ["Si", 1.0, 0.5, 0.2084], ["Si", 0.1667, 0.8333, 0.2084], ["Si", 0.0, 0.0, 0.2084], ["Si", 0.1667, 0.3333, 0.2084], ["Si", 0.3333, 0.6667, 0.2084], ["Si", 0.3333, 0.1667, 0.2084], ["Si", 0.5, 0.5, 0.2084], ["Si", 0.6667, 0.8333, 0.2084], ["Si", 0.5, 1.0, 0.2084], ["Si", 0.6667, 0.3333, 0.2084], ["Si", 0.8333, 0.6667, 0.2084], ["Si", 0.8333, 0.1667, 0.2084], ["C", 0.1667, 0.6667, 0.2214], ["C", 0.3333, 0.0, 0.2214], ["C", 0.1667, 0.1667, 0.2214], ["C", 0.3333, 0.5, 0.2214], ["C", 0.5, 0.8333, 0.2214], ["C", 0.5, 0.3333, 0.2214], ["C", 0.6667, 0.6667, 0.2214], ["C", 0.8333, 0.0, 0.2214], ["C", 0.6667, 0.1667, 0.2214], ["C", 0.8333, 0.5, 0.2214], ["C", 0.0, 0.8333, 0.2214], ["C", 0.0, 0.3333, 0.2214], ["H", 0.1667, 0.6667, 0.2436], ["H", 0.3333, 0.0, 0.2436], ["H", 0.1667, 0.1667, 0.2436], ["H", 0.3333, 0.5, 0.2436], ["H", 0.5, 0.8333, 0.2436], ["H", 0.5, 0.3333, 0.2436], ["H", 0.6667, 0.6667, 0.2436], ["H", 0.8333, 0.0, 0.2436], ["H", 0.6667, 0.1667, 0.2436], ["H", 0.8333, 0.5, 0.2436], ["H", 0.0, 0.8333, 0.2436], ["H", 0.0, 0.3333, 0.2436], ["Ca", 0.1713, 0.1428, 0.9324], ["Si", 0.5733, 0.7694, 0.8201], ["O", 0.843, 0.5484, 0.749], ["O", 0.8146, 0.8591, 0.7382], ["Ca", 0.8487, 0.8591, 0.9365], ["Si", 0.362, 0.1894, 0.6377], ["O", 0.6631, 0.7545, 0.9078], ["N", 0.3161, 0.3777, 0.7295], ["O", 0.4479, 0.1322, 0.883], ["Ca", 0.871, 0.1011, 0.7454], ["N", 0.1139, 0.6312, 0.7949], ["Ca", 0.9211, 0.2033, 0.9447], ["O", 0.5877, 0.6475, 0.8026], ["O", 0.0163, 0.3837, 0.9159], ["O", 0.2566, 0.8646, 0.8664], ["Si", 0.2661, 0.8931, 0.7083], ["O", 0.2407, 0.2283, 0.6489], ["O", 0.1877, 0.3543, 0.9657], ["Si", 0.9948, 0.8115, 0.6134], ["O", 0.9304, 0.078, 0.9106], ["Ca", 0.7333, 0.958, 0.8803], ["O", 0.2594, 0.7938, 0.6817], ["O", 0.0675, 0.8932, 0.9193], ["O", 0.4659, 0.3396, 0.9132], ["O", 0.8255, 0.6726, 0.7034], ["N", 0.6634, 0.006, 0.6515], ["O", 0.1998, 0.0011, 0.7039], ["O", 0.4313, 0.997, 0.7187], ["O", 0.7139, 0.8308, 0.6857], ["Ca", 0.5, 0.816, 0.9342], ["O", 0.1744, 0.3631, 0.5987], ["O", 0.8453, 0.673, 0.5997], ["O", 0.9824, 0.4735, 0.5993], ["O", 0.1064, 0.1225, 0.751], ["Ca", 0.0375, 0.8979, 0.7383], ["O", 0.9853, 0.4757, 0.9639], ["N", 0.7303, 0.0751, 0.707], ["O", 0.9136, 0.1114, 0.796], ["O", 0.4831, 0.8335, 0.8051], ["Si", 0.4012, 0.2592, 0.8837], ["O", 0.3449, 0.5365, 0.9217], ["O", 0.5216, 0.9328, 0.8916], ["Ca", 0.0459, 0.3729, 0.8045], ["O", 0.7327, 0.896, 0.8319], ["O", 0.3331, 0.6472, 0.9678], ["Ca", 0.501, 0.1647, 0.9378], ["O", 0.4816, 0.6857, 0.8478], ["Si", 0.7896, 0.0237, 0.6793], ["Si", 0.8312, 0.35, 0.6142], ["O", 0.1413, 0.8108, 0.5997], ["Si", 0.7324, 0.7507, 0.7125], ["Ca", 0.1299, 0.0732, 0.7963], ["Ca", 0.6663, 0.5119, 0.9368], ["O", 0.3633, 0.664, 0.7411], ["O", 0.1761, 0.7938, 0.7351], ["Ca", 0.4979, 0.8424, 0.6949], ["O", 0.3277, 0.1612, 0.9657], ["O", 0.8329, 0.4843, 0.9183], ["O", 0.0605, 0.3427, 0.7544], ["O", 0.3256, 0.9312, 0.9203], ["Si", 0.4068, 0.5606, 0.7237], ["O", 0.8748, 0.1616, 0.8493], ["O", 0.4738, 0.5014, 0.9671], ["Ca", 0.0912, 0.9467, 0.8724], ["Si", 0.3878, 0.9583, 0.8872], ["O", 0.512, 0.2943, 0.6542], ["Si", 0.8074, 0.5157, 0.7165], ["Si", 0.9808, 0.5022, 0.9286], ["O", 0.6509, 0.3797, 0.7091], ["O", 0.1866, 0.4518, 0.8415], ["Si", 0.1899, 0.3001, 0.7549], ["O", 0.5216, 0.9985, 0.6019], ["O", 0.5865, 0.6266, 0.7284], ["Ca", 0.3841, 0.8525, 0.7659], ["Ca", 0.4146, 0.2297, 0.7112], ["O", 0.6723, 0.8494, 0.9661], ["Si", 0.6646, 0.0028, 0.6176], ["Ca", 0.6917, 0.2339, 0.6794], ["Ca", 0.3851, 0.453, 0.8232], ["O", 0.0127, 0.0207, 0.8372], ["O", 0.3036, 0.0244, 0.6467], ["Ca", 0.0253, 0.1794, 0.6281], ["O", 0.2317, 0.51, 0.6436], ["N", 0.6848, 0.3464, 0.6025], ["Ca", 0.2756, 0.699, 0.8363], ["O", 0.8646, 0.3634, 0.6464], ["O", 0.6575, 0.3337, 0.9661], ["Si", 0.8835, 0.0525, 0.8273], ["O", 0.9921, 0.7585, 0.6446], ["O", 0.2441, 0.323, 0.7876], ["N", 0.4654, 0.5146, 0.6055], ["O", 0.224, 0.1776, 0.8859], ["Ca", 0.4902, 0.5726, 0.8858], ["O", 0.9749, 0.8098, 0.7849], ["O", 0.458, 0.3736, 0.8589], ["Ca", 0.0847, 0.982, 0.6654], ["Ca", 0.3247, 0.8486, 0.6328], ["Si", 0.3082, 0.5116, 0.6148], ["Ca", 0.645, 0.5061, 0.6316], ["Ca", 0.0676, 0.2912, 0.8771], ["O", 0.9356, 0.4963, 0.7022], ["Ca", 0.05, 0.5849, 0.6628], ["O", 0.9964, 0.0438, 0.967], ["O", 0.6767, 0.874, 0.6014], ["O", 0.3554, 0.187, 0.6032], ["Si", 0.16, 0.8267, 0.9324], ["Si", 0.1047, 0.7778, 0.7911], ["O", 0.3207, 0.6613, 0.5996], ["Ca", 0.0747, 0.5558, 0.7442], ["O", 0.1172, 0.6658, 0.9232], ["O", 0.2477, 0.9359, 0.7926], ["N", 0.0039, 0.9706, 0.6048], ["O", 0.8151, 0.1713, 0.6023], ["Ca", 0.2035, 0.3599, 0.6805], ["O", 0.1684, 0.8375, 0.9658], ["O", 0.392, 0.5871, 0.6913], ["N", 0.9665, 0.1114, 0.6727], ["Ca", 0.7396, 0.6623, 0.7711], ["O", 0.5143, 0.0, 0.9655], ["O", 0.8303, 0.6786, 0.9657], ["Si", 0.3316, 0.5049, 0.9534]]}, "structure_after_r2scan": {"lattice_angstrom": [[9.228, 5.328, 0.0], [-9.228, 5.328, 0.0], [0.0, 0.0, 48.332]], "sites_fractional": [["Si", 0.9959, 0.4964, 0.5659], ["Si", 0.1627, 0.8297, 0.5654], ["Si", 0.0018, 0.9948, 0.5697], ["Si", 0.1672, 0.3347, 0.5651], ["Si", 0.3306, 0.6647, 0.5657], ["Si", 0.3376, 0.1715, 0.5694], ["Si", 0.4916, 0.5014, 0.5704], ["Si", 0.6679, 0.8351, 0.5669], ["Si", 0.5039, 0.9996, 0.5674], ["Si", 0.6658, 0.336, 0.5681], ["Si", 0.832, 0.6646, 0.5654], ["Si", 0.8306, 0.1649, 0.5649], ["C", 0.1641, 0.664, 0.5537], ["C", 0.3348, 0.0001, 0.5561], ["C", 0.1671, 0.1652, 0.5555], ["C", 0.3317, 0.5007, 0.5528], ["C", 0.4993, 0.8322, 0.5541], ["C", 0.4998, 0.337, 0.5553], ["C", 0.6637, 0.6658, 0.5554], ["C", 0.8361, 0.0006, 0.5546], ["C", 0.665, 0.1666, 0.5539], ["C", 0.8323, 0.4995, 0.5531], ["C", 0.9988, 0.8322, 0.5529], ["C", 0.9975, 0.3305, 0.5533], ["Si", 0.1656, 0.6656, 0.5146], ["Si", 0.3342, 0.0007, 0.5156], ["Si", 0.1668, 0.1659, 0.5157], ["Si", 0.3338, 0.5001, 0.5146], ["Si", 0.4999, 0.8331, 0.5149], ["Si", 0.5, 0.3347, 0.5159], ["Si", 0.6653, 0.6658, 0.5156], ["Si", 0.8346, 0.0002, 0.5152], ["Si", 0.6658, 0.1666, 0.5149], ["Si", 0.8329, 0.4999, 0.5147], ["Si", 0.9996, 0.8335, 0.5146], ["Si", 0.9992, 0.3325, 0.5144], ["C", 0.1667, 0.5, 0.502], ["C", 0.3333, 0.8333, 0.502], ["C", 0.1667, 1.0, 0.502], ["C", 0.3333, 0.3333, 0.502], ["C", 0.5, 0.6667, 0.502], ["C", 0.5, 0.1667, 0.502], ["C", 0.6667, 0.5, 0.502], ["C", 0.8333, 0.8333, 0.502], ["C", 0.6667, 1.0, 0.502], ["C", 0.8333, 0.3333, 0.502], ["C", 0.0, 0.6667, 0.502], ["C", 0.0, 0.1667, 0.502], ["Si", 0.1667, 0.5, 0.4628], ["Si", 0.3333, 0.8333, 0.4628], ["Si", 0.1667, 1.0, 0.4628], ["Si", 0.3333, 0.3333, 0.4628], ["Si", 0.5, 0.6667, 0.4628], ["Si", 0.5, 0.1667, 0.4628], ["Si", 0.6667, 0.5, 0.4628], ["Si", 0.8333, 0.8333, 0.4628], ["Si", 0.6667, 1.0, 0.4628], ["Si", 0.8333, 0.3333, 0.4628], ["Si", 0.0, 0.6667, 0.4628], ["Si", 0.0, 0.1667, 0.4628], ["C", 0.1667, 0.6667, 0.4498], ["C", 0.3333, 0.0, 0.4498], ["C", 0.1667, 0.1667, 0.4498], ["C", 0.3333, 0.5, 0.4498], ["C", 0.5, 0.8333, 0.4498], ["C", 0.5, 0.3333, 0.4498], ["C", 0.6667, 0.6667, 0.4498], ["C", 0.8333, 0.0, 0.4498], ["C", 0.6667, 0.1667, 0.4498], ["C", 0.8333, 0.5, 0.4498], ["C", 0.0, 0.8333, 0.4498], ["C", 0.0, 0.3333, 0.4498], ["Si", 0.1667, 0.6667, 0.4107], ["Si", 0.3333, 0.0, 0.4107], ["Si", 0.1667, 0.1667, 0.4107], ["Si", 0.3333, 0.5, 0.4107], ["Si", 0.5, 0.8333, 0.4107], ["Si", 0.5, 0.3333, 0.4107], ["Si", 0.6667, 0.6667, 0.4107], ["Si", 0.8333, 0.0, 0.4107], ["Si", 0.6667, 0.1667, 0.4107], ["Si", 0.8333, 0.5, 0.4107], ["Si", 0.0, 0.8333, 0.4107], ["Si", 0.0, 0.3333, 0.4107], ["C", 1.0, 0.5, 0.3978], ["C", 0.1667, 0.8333, 0.3978], ["C", 0.0, 0.0, 0.3978], ["C", 0.1667, 0.3333, 0.3978], ["C", 0.3333, 0.6667, 0.3978], ["C", 0.3333, 0.1667, 0.3978], ["C", 0.5, 0.5, 0.3978], ["C", 0.6667, 0.8333, 0.3978], ["C", 0.5, 1.0, 0.3978], ["C", 0.6667, 0.3333, 0.3978], ["C", 0.8333, 0.6667, 0.3978], ["C", 0.8333, 0.1667, 0.3978], ["Si", 1.0, 0.5, 0.3586], ["Si", 0.1667, 0.8333, 0.3586], ["Si", 0.0, 0.0, 0.3586], ["Si", 0.1667, 0.3333, 0.3586], ["Si", 0.3333, 0.6667, 0.3586], ["Si", 0.3333, 0.1667, 0.3586], ["Si", 0.5, 0.5, 0.3586], ["Si", 0.6667, 0.8333, 0.3586], ["Si", 0.5, 1.0, 0.3586], ["Si", 0.6667, 0.3333, 0.3586], ["Si", 0.8333, 0.6667, 0.3586], ["Si", 0.8333, 0.1667, 0.3586], ["C", 0.1667, 0.6667, 0.3456], ["C", 0.3333, 0.0, 0.3456], ["C", 0.1667, 0.1667, 0.3456], ["C", 0.3333, 0.5, 0.3456], ["C", 0.5, 0.8333, 0.3456], ["C", 0.5, 0.3333, 0.3456], ["C", 0.6667, 0.6667, 0.3456], ["C", 0.8333, 0.0, 0.3456], ["C", 0.6667, 0.1667, 0.3456], ["C", 0.8333, 0.5, 0.3456], ["C", 0.0, 0.8333, 0.3456], ["C", 0.0, 0.3333, 0.3456], ["H", 0.1667, 0.6667, 0.3234], ["H", 0.3333, 0.0, 0.3234], ["H", 0.1667, 0.1667, 0.3234], ["H", 0.3333, 0.5, 0.3234], ["H", 0.5, 0.8333, 0.3234], ["H", 0.5, 0.3333, 0.3234], ["H", 0.6667, 0.6667, 0.3234], ["H", 0.8333, 0.0, 0.3234], ["H", 0.6667, 0.1667, 0.3234], ["H", 0.8333, 0.5, 0.3234], ["H", 0.0, 0.8333, 0.3234], ["H", 0.0, 0.3333, 0.3234], ["Si", 0.9961, 0.498, 0.9976], ["Si", 0.1685, 0.835, 0.9992], ["Si", 0.0026, 0.0074, 0.9994], ["Si", 0.1717, 0.3333, 0.0009], ["Si", 0.3336, 0.6654, 0.0014], ["Si", 0.3346, 0.1648, 0.9987], ["Si", 0.4993, 0.5, 0.0013], ["Si", 0.6671, 0.8334, 0.9989], ["Si", 0.5025, 0.997, 0.9985], ["Si", 0.6666, 0.3355, 0.9992], ["Si", 0.8347, 0.6691, 0.9988], ["Si", 0.8306, 0.1646, 0.0077], ["C", 0.1643, 0.6645, 0.0117], ["C", 0.336, 0.9992, 0.0123], ["C", 0.1699, 0.1683, 0.0131], ["C", 0.3328, 0.4996, 0.0143], ["C", 0.5002, 0.8319, 0.0129], ["C", 0.4996, 0.3332, 0.0128], ["C", 0.667, 0.667, 0.0127], ["C", 0.8328, 0.9981, 0.0139], ["C", 0.6645, 0.1673, 0.0132], ["C", 0.8347, 0.5009, 0.0122], ["C", 0.0022, 0.8376, 0.0119], ["C", 0.0024, 0.3341, 0.012], ["Si", 0.1655, 0.6664, 0.0514], ["Si", 0.3337, 0.9996, 0.0514], ["Si", 0.1679, 0.1668, 0.052], ["Si", 0.3335, 0.4996, 0.0527], ["Si", 0.4997, 0.8328, 0.0518], ["Si", 0.5, 0.3334, 0.0517], ["Si", 0.6665, 0.6665, 0.0517], ["Si", 0.8329, 0.9988, 0.0529], ["Si", 0.6654, 0.1666, 0.0526], ["Si", 0.8337, 0.5007, 0.0514], ["Si", 0.0008, 0.8344, 0.0513], ["Si", 0.0008, 0.3339, 0.0525], ["C", 0.1667, 0.5, 0.065], ["C", 0.3333, 0.8333, 0.065], ["C", 0.1667, 1.0, 0.065], ["C", 0.3333, 0.3333, 0.065], ["C", 0.5, 0.6667, 0.065], ["C", 0.5, 0.1667, 0.065], ["C", 0.6667, 0.5, 0.065], ["C", 0.8333, 0.8333, 0.065], ["C", 0.6667, 1.0, 0.065], ["C", 0.8333, 0.3333, 0.065], ["C", 0.0, 0.6667, 0.065], ["C", 0.0, 0.1667, 0.065], ["Si", 0.1667, 0.5, 0.1042], ["Si", 0.3333, 0.8333, 0.1042], ["Si", 0.1667, 1.0, 0.1042], ["Si", 0.3333, 0.3333, 0.1042], ["Si", 0.5, 0.6667, 0.1042], ["Si", 0.5, 0.1667, 0.1042], ["Si", 0.6667, 0.5, 0.1042], ["Si", 0.8333, 0.8333, 0.1042], ["Si", 0.6667, 1.0, 0.1042], ["Si", 0.8333, 0.3333, 0.1042], ["Si", 0.0, 0.6667, 0.1042], ["Si", 0.0, 0.1667, 0.1042], ["C", 0.1667, 0.6667, 0.1172], ["C", 0.3333, 0.0, 0.1172], ["C", 0.1667, 0.1667, 0.1172], ["C", 0.3333, 0.5, 0.1172], ["C", 0.5, 0.8333, 0.1172], ["C", 0.5, 0.3333, 0.1172], ["C", 0.6667, 0.6667, 0.1172], ["C", 0.8333, 0.0, 0.1172], ["C", 0.6667, 0.1667, 0.1172], ["C", 0.8333, 0.5, 0.1172], ["C", 0.0, 0.8333, 0.1172], ["C", 0.0, 0.3333, 0.1172], ["Si", 0.1667, 0.6667, 0.1563], ["Si", 0.3333, 0.0, 0.1563], ["Si", 0.1667, 0.1667, 0.1563], ["Si", 0.3333, 0.5, 0.1563], ["Si", 0.5, 0.8333, 0.1563], ["Si", 0.5, 0.3333, 0.1563], ["Si", 0.6667, 0.6667, 0.1563], ["Si", 0.8333, 0.0, 0.1563], ["Si", 0.6667, 0.1667, 0.1563], ["Si", 0.8333, 0.5, 0.1563], ["Si", 0.0, 0.8333, 0.1563], ["Si", 0.0, 0.3333, 0.1563], ["C", 1.0, 0.5, 0.1692], ["C", 0.1667, 0.8333, 0.1692], ["C", 0.0, 0.0, 0.1692], ["C", 0.1667, 0.3333, 0.1692], ["C", 0.3333, 0.6667, 0.1692], ["C", 0.3333, 0.1667, 0.1692], ["C", 0.5, 0.5, 0.1692], ["C", 0.6667, 0.8333, 0.1692], ["C", 0.5, 1.0, 0.1692], ["C", 0.6667, 0.3333, 0.1692], ["C", 0.8333, 0.6667, 0.1692], ["C", 0.8333, 0.1667, 0.1692], ["Si", 1.0, 0.5, 0.2084], ["Si", 0.1667, 0.8333, 0.2084], ["Si", 0.0, 0.0, 0.2084], ["Si", 0.1667, 0.3333, 0.2084], ["Si", 0.3333, 0.6667, 0.2084], ["Si", 0.3333, 0.1667, 0.2084], ["Si", 0.5, 0.5, 0.2084], ["Si", 0.6667, 0.8333, 0.2084], ["Si", 0.5, 1.0, 0.2084], ["Si", 0.6667, 0.3333, 0.2084], ["Si", 0.8333, 0.6667, 0.2084], ["Si", 0.8333, 0.1667, 0.2084], ["C", 0.1667, 0.6667, 0.2214], ["C", 0.3333, 0.0, 0.2214], ["C", 0.1667, 0.1667, 0.2214], ["C", 0.3333, 0.5, 0.2214], ["C", 0.5, 0.8333, 0.2214], ["C", 0.5, 0.3333, 0.2214], ["C", 0.6667, 0.6667, 0.2214], ["C", 0.8333, 0.0, 0.2214], ["C", 0.6667, 0.1667, 0.2214], ["C", 0.8333, 0.5, 0.2214], ["C", 0.0, 0.8333, 0.2214], ["C", 0.0, 0.3333, 0.2214], ["H", 0.1667, 0.6667, 0.2436], ["H", 0.3333, 0.0, 0.2436], ["H", 0.1667, 0.1667, 0.2436], ["H", 0.3333, 0.5, 0.2436], ["H", 0.5, 0.8333, 0.2436], ["H", 0.5, 0.3333, 0.2436], ["H", 0.6667, 0.6667, 0.2436], ["H", 0.8333, 0.0, 0.2436], ["H", 0.6667, 0.1667, 0.2436], ["H", 0.8333, 0.5, 0.2436], ["H", 0.0, 0.8333, 0.2436], ["H", 0.0, 0.3333, 0.2436], ["Ca", 0.1729, 0.1355, 0.9323], ["Si", 0.5987, 0.7523, 0.8197], ["O", 0.892, 0.5563, 0.7453], ["O", 0.8677, 0.8304, 0.7326], ["Ca", 0.8565, 0.8516, 0.9368], ["Si", 0.3594, 0.1881, 0.6368], ["O", 0.6701, 0.74, 0.9084], ["N", 0.3474, 0.3575, 0.7281], ["O", 0.4603, 0.1215, 0.8842], ["Ca", 0.9042, 0.071, 0.7422], ["N", 0.1515, 0.6162, 0.7928], ["Ca", 0.9129, 0.1877, 0.9442], ["O", 0.6121, 0.6341, 0.8008], ["O", 0.0154, 0.3722, 0.9162], ["O", 0.2761, 0.8541, 0.8654], ["Si", 0.2987, 0.8947, 0.7004], ["O", 0.2343, 0.2205, 0.648], ["O", 0.1892, 0.3509, 0.9657], ["Si", 0.9942, 0.8119, 0.6133], ["O", 0.9347, 0.0683, 0.9103], ["Ca", 0.744, 0.9398, 0.8792], ["O", 0.2694, 0.7767, 0.6757], ["O", 0.077, 0.8856, 0.9191], ["O", 0.4746, 0.3337, 0.9127], ["O", 0.8305, 0.6215, 0.6961], ["N", 0.6849, 0.9893, 0.6513], ["O", 0.2091, 0.981, 0.7016], ["O", 0.4683, 0.0189, 0.6994], ["O", 0.7546, 0.8076, 0.6808], ["Ca", 0.5083, 0.8072, 0.9341], ["O", 0.1726, 0.3564, 0.5988], ["O", 0.8456, 0.6724, 0.5996], ["O", 0.9785, 0.4678, 0.5999], ["O", 0.1366, 0.102, 0.7506], ["Ca", 0.0915, 0.8794, 0.7405], ["O", 0.9867, 0.4719, 0.964], ["N", 0.7272, 0.0102, 0.7093], ["O", 0.9378, 0.09, 0.7948], ["O", 0.5064, 0.8177, 0.8059], ["Si", 0.4112, 0.247, 0.8838], ["O", 0.3487, 0.5281, 0.9214], ["O", 0.5359, 0.9225, 0.8915], ["Ca", 0.0744, 0.3538, 0.8021], ["O", 0.7576, 0.8771, 0.8314], ["O", 0.3359, 0.6437, 0.9673], ["Ca", 0.5033, 0.1581, 0.9385], ["O", 0.5067, 0.6674, 0.8473], ["Si", 0.8009, 0.9901, 0.68], ["Si", 0.8265, 0.3409, 0.6145], ["O", 0.1398, 0.8107, 0.5993], ["Si", 0.7675, 0.7238, 0.7082], ["Ca", 0.1539, 0.0562, 0.796], ["Ca", 0.6718, 0.5068, 0.9371], ["O", 0.3894, 0.6372, 0.7401], ["O", 0.2501, 0.7995, 0.7294], ["Ca", 0.5054, 0.8089, 0.6912], ["O", 0.3304, 0.1585, 0.9654], ["O", 0.8392, 0.4821, 0.9178], ["O", 0.0905, 0.3231, 0.7511], ["O", 0.3343, 0.9171, 0.92], ["Si", 0.4379, 0.5393, 0.7222], ["O", 0.8937, 0.143, 0.848], ["O", 0.4761, 0.4988, 0.9669], ["Ca", 0.1069, 0.9313, 0.8722], ["Si", 0.4016, 0.9474, 0.8873], ["O", 0.5056, 0.2974, 0.6538], ["Si", 0.8379, 0.4907, 0.7146], ["Si", 0.9837, 0.494, 0.9289], ["O", 0.6825, 0.3457, 0.7117], ["O", 0.2065, 0.4351, 0.8406], ["Si", 0.2203, 0.2803, 0.7533], ["O", 0.528, 0.9938, 0.6024], ["O", 0.6197, 0.6143, 0.7258], ["Ca", 0.4103, 0.8214, 0.766], ["Ca", 0.4428, 0.2267, 0.7017], ["O", 0.6797, 0.8485, 0.9659], ["Si", 0.67, 0.9917, 0.6177], ["Ca", 0.7121, 0.1911, 0.684], ["Ca", 0.4085, 0.4389, 0.822], ["O", 0.0375, 0.0062, 0.8366], ["O", 0.3053, 0.0239, 0.6457], ["Ca", 0.0182, 0.1802, 0.63], ["O", 0.2298, 0.4962, 0.6441], ["N", 0.6829, 0.3422, 0.6028], ["Ca", 0.2996, 0.6813, 0.8367], ["O", 0.8609, 0.3445, 0.6463], ["O", 0.6598, 0.3288, 0.9662], ["Si", 0.9068, 0.0347, 0.8264], ["O", 0.9972, 0.7587, 0.6442], ["O", 0.2689, 0.3064, 0.7864], ["N", 0.4653, 0.5098, 0.6053], ["O", 0.2343, 0.1645, 0.886], ["Ca", 0.4986, 0.5547, 0.8864], ["O", 0.9905, 0.7781, 0.7879], ["O", 0.4705, 0.3567, 0.8584], ["Ca", 0.0877, 0.9779, 0.6656], ["Ca", 0.3239, 0.8485, 0.6309], ["Si", 0.3074, 0.5033, 0.6151], ["Ca", 0.6471, 0.5073, 0.6328], ["Ca", 0.076, 0.2814, 0.8768], ["O", 0.9689, 0.4713, 0.7012], ["Ca", 0.0505, 0.5731, 0.6602], ["O", 0.9989, 0.039, 0.9667], ["O", 0.6769, 0.8639, 0.6006], ["O", 0.3553, 0.1835, 0.6026], ["Si", 0.1681, 0.8177, 0.9324], ["Si", 0.1267, 0.7547, 0.7915], ["O", 0.3175, 0.6534, 0.6], ["Ca", 0.1198, 0.5474, 0.7409], ["O", 0.1232, 0.6561, 0.9232], ["O", 0.264, 0.9151, 0.7868], ["N", 0.0021, 0.9703, 0.6048], ["O", 0.8145, 0.1647, 0.6019], ["Ca", 0.2048, 0.3494, 0.6819], ["O", 0.1745, 0.833, 0.9656], ["O", 0.4188, 0.5641, 0.6898], ["N", 0.9757, 0.1129, 0.6756], ["Ca", 0.7662, 0.646, 0.7688], ["O", 0.5214, 0.9979, 0.9655], ["O", 0.8336, 0.6733, 0.9658], ["Si", 0.3329, 0.4997, 0.9532]]}, "definitions": "The barrier for holes is the channel's valence edge less the insulator's, and that for electrons is the insulator's conduction edge less the channel's. By our own rule, the glass's valence edge passes over one filled level for every 20 anions, which in oxides usually puts it 0.2 to 0.7 eV under the highest, and with nitrogen can put it further. Its conduction edge passes over up to as many empty levels that are spread over fewer than ten atoms.", "run_times": ["r²SCAN and HSE06 on the channel's crystal (8 atoms): 8 s on 16 vCPUs (Intel Xeon).", "melt, quench and vibrations of the glass with PET-MAD, 6 runs (117 atoms): 2,469 to 2,604 s each on 4 vCPUs (AMD EPYC).", "r²SCAN relaxation of the glass in the DFT code, 6 runs (117 atoms): 435 to 761 s each on 16 vCPUs (Intel Xeon).", "levels of the glass in the DFT code, once with HSE06 and twice with dielectric-dependent PBE0, 6 runs (117 atoms): 276 to 743 s each on 16 vCPUs (AMD EPYC, Intel Xeon).", "melt and quench of the insulator on the channel with PET-MAD, 10 runs (289 atoms): 979 to 1,492 s each on 16 vCPUs (AMD EPYC, Intel Xeon).", "r²SCAN relaxation of the stack in the DFT code, 10 runs (385 atoms): 269 to 804 s each on 16 vCPUs (AMD EPYC, Intel Xeon)."]}